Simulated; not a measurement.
{"formula": "Sr7Ge3N2", "space_group": "Cmmm", "property": "band gap", "method": {"name": "HSE06, without phonons or spin–orbit coupling", "program": "dft", "known_error": "In our tests HSE06 closed several narrow gaps, of up to 0.3 eV, and an optical one of 0.75 eV. A zero can also be false where the real crystal has a lower symmetry."}, "notes": ["The calculation keeps the crystal's symmetry, so it could miss a gap that needs orbitals or charges to order, or atoms to pair."], "values": {"band_gap_eV": 0.0}, "structure": {"cell": {"a": 5.048, "b": 25.044, "c": 5.153}, "sites": [["Sr", "2a", 0, 0, 0], ["Sr", "4i", 0, 0.202, 0], ["Sr", "4i", 0, 0.4028, 0], ["Sr", "4j", 0, 0.097, 0.5], ["Ge", "2c", 0.5, 0, 0.5], ["Ge", "4j", 0, 0.2849, 0.5], ["N", "4i", 0, 0.1055, 0]], "relaxed_in": "r²SCAN", "starting_structure": "a guess, made by putting other elements into a known structure and scaling its cell"}, "ground_state": {"method": "r²SCAN", "program": "dft", "energy_above_hull_meV_per_atom": 55, "band_gap_eV": 0.0, "magnetic_order": "none"}, "notes_on_the_results": {"notes": ["The valence and conduction bands overlap, by at least 0.58 eV."]}, "run_times": {"this_property": ["HSE06 single point with band energies (12 atoms, 72 k-points, bands at 9 k-points): 37 s on 16 vCPUs (AMD EPYC)."]}}